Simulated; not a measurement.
{"formula": "LaNi4Al", "space_group": "Cmmm", "property": "optical response and colour of a metal", "method": {"name": "r²SCAN", "program": "dft", "known_error": "In our tests on 21 metals, its reflectance near 633 nm missed the measured one by 4 percentage points in the median, but by 19 to 28 in copper, TiN and AuAl₂, and in an earlier test by 38 in VN."}, "notes": ["The spectrum is that of independent particles, without local fields or spin–orbit coupling. The free electrons' damping isn't calculated, but taken as 0.1 eV. The transitions between bands are smeared by 0.1 eV, and their lifetimes, which would smooth peaks and dips, are left out.", "A reflectance is a flat surface's at normal incidence, and the colour is that of its mirror reflection in daylight. They and ε are means over polarisations. The film is free-standing and has that mean ε, and the sunlight is AM1.5G. The sphere is far smaller than the wavelength, and a value for a range is a mean over photon energy.", "r²SCAN misplaces the f levels of La, so the transitions from or to them are unreliable.", "The lowest plasmon is taken as the first energy at which ε₁ rises through zero with an ε₂ under 2, or under 5 if that zero is sharp. The strongest peak of energy loss can lie far higher. Over 8 eV ε₁ often grazes zero, so the plasmon can be many eV wide, and another zero could have counted. Its energy hasn't been tested against measurement."], "caution": "The crystal's structure or ground state is in some doubt; see the notes after the results.", "values": {"unscreened_plasma_energy_of_free_electrons_eV": 3.42, "least_unscreened_plasma_energy_over_polarisations_eV": 3.04, "polarisation_of_plasmon_and_onset": "along b", "lowest_plasmon_eV": 13.77, "interband_onset_eV": null, "reflectance_percent": {"450 nm": 53, "550 nm": 59, "633 nm": 62, "650 nm": 62}, "permittivity_at_633_nm": {"ε1": -7.2, "ε2": 19}, "interband_ε2": {"0.5 eV": 100, "0.75 eV": 59, "1 eV": 48, "1.25 eV": 38, "1.5 eV": 29, "2 eV": 18, "3 eV": 11, "5 eV": 7.1}, "plasmonic_quality_−ε1/ε2_at_633_nm": 0.38, "colour_CIELAB": {"L*": 82, "a*": 0, "b*": 5, "C*": 5}, "sunlight_absorbed_by_an_opaque_piece_percent": 36, "daylight_through_a_10_nm_film_percent": 25, "width_of_hyperbolic_range_eV": 0.0, "absorption_of_a_small_sphere_in_water_um2_per_um3": {"400 to 700 nm": 19, "700 to 1350 nm": 4.2}, "mean_interband_ε2_from_800_to_2500_nm": 50}, "structure": {"cell": {"a": 5.155, "b": 8.471, "c": 4.024}, "sites": [["La", "2a", 0, 0, 0], ["Ni", "4f", 0.25, 0.25, 0.5], ["Ni", "4i", 0, 0.3307, 0], ["Al", "2c", 0.5, 0, 0.5]], "relaxed_in": "r²SCAN", "starting_structure": "a calculated one from the Materials Project"}, "ground_state": {"method": "r²SCAN", "program": "dft", "energy_above_hull_meV_per_atom": 0, "magnetic_order": "none"}, "notes_on_the_results": {"notes": ["The free electrons' plasma energy is 3.42 eV (3.0 along a, 3.8 along b and 3.4 along c). The plasmon is given for light polarised along b, where the crystal conducts best. With the transitions between bands, the lowest plasmon lies at 13.77 eV, where that polarisation's ε₁ rises through zero and ε₂, with the free electrons' part, is 1.1.", "For light polarised along b, the ε₂ of the transitions between bands is already over 1 at 0.3 eV, the lowest energy that is looked at, so no onset is given. A clear window, in which it stays under 1 just above the plasmon, is looked for only where the plasmon lies under 5 eV.", "At 633 nm, depending on the polarisation, it reflects 66% along a, 57% along b and 62% along c, a contrast of 8 points by the unrounded values.", "The absorption of a small sphere of it in water has no strong, clear peak between 0.5 and 5 eV, but rises to 72 μm² per μm³ by 5 eV. The sphere's plasmon needs ε₁ near −3.5 and a small ε₂.", "From 6.66 eV to 8 eV, the highest that is looked at, ε₁ is negative for one polarisation and positive for another, and that is the widest of several such stretches. But to count as hyperbolic it has to be larger in size than ε₂ in both, and no such range is 0.05 eV wide. Within that stretch it comes nearest at 7.16 eV, where ε is −0.17 + 4.5i along a, −1.6 + 3.5i along b and 0.77 + 3.2i along c.", "The remaining notes are on the crystal's structure and ground state.", "Learned potentials relaxed some other structures of this formula and put them higher, and DFT didn't calculate them, so one may still be lower."]}, "run_times": {"this_property": ["r²SCAN single point with independent-particle optics (6 atoms, 756 k-points, 105 bands, k·p interpolation between the k-points): 1.8 min on 4 vCPUs (AMD EPYC)."]}}